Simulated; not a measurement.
{"formula": "MgCd3Te4", "space_group": "P-43m", "property": "point defect", "of": {"defect": "Te vacancy"}, "method": {"name": "HSE06 supercell at one k-point, with the atoms held where r²SCAN+rVV10 left them after a search in PBEsol, and corrected for its size", "program": "VASP 6.6.1, with our DFT code for the band gap and the permittivities, and pydefect 0.10.1 for the correction", "known_error": "Seven anion vacancies' levels were 0.5 eV from measured ones on average."}, "notes": ["Charges from +2 to −4 were calculated, in a supercell of 48 atoms whose images lie 11.3 Å apart. There, at one mean-value k-point, away from Γ, VASP relaxed 19 defect structures with PBEsol, and then, with r²SCAN+rVV10, the best at each charge that the defect held. A relaxation stops, often at its first step in the second functional, once it is predicted to gain under 4 meV more in the first or 8 meV in the second, and that gain is counted. One that runs out of steps may have up to 50 meV left. The size correction (after Kumagai and Oba) uses a static permittivity of 9.5.", "Only the nearest neighbours are listed, so longer bonds may be left out.", "The remaining notes are on the crystal's structure and ground state.", "The gap in r²SCAN+rVV10 is typically 20 to 30% too narrow, by our tests.", "With spin–orbit coupling a gap in r²SCAN+rVV10 is usually too narrow, so it needn't be nearer the real one than the gap without."], "caution": "Some of these results are doubtful; see the notes after them.", "values": {"host_band_gap_eV": 2.0, "stable_charges": [2, 0, -2], "further_charges_may_be_stable": true, "transition_levels": [{"charges": "+2/0", "above_valence_band_eV": 1.19, "below_conduction_band_eV": 0.8}, {"charges": "0/-2", "above_valence_band_eV": 1.94, "below_conduction_band_eV": 0.06}]}, "structure": {"cell": {"a": 6.496}, "sites": [["Mg", "1a", 0, 0, 0], ["Cd", "3c", 0, 0.5, 0.5], ["Te", "4e", 0.2472, 0.2472, 0.2472]], "relaxed_in": "r²SCAN+rVV10", "starting_structure": "an ordered model of a disordered alloy, made by putting other elements into a structure from the Materials Project or the Crystallography Open Database and relaxing it with the learned potential PET-OMat"}, "ground_state": {"method": "r²SCAN+rVV10", "program": "our DFT code", "energy_above_hull_meV_per_atom": 2, "magnetic_order": "none"}, "repeats": [{"of": "the study of a defect in HSE06", "report": ["Our DFT code repeated one HSE06 run for each charge that counts, on the structure that was picked from VASP's runs, with its own PAW files. Counting from the valence-band top, it has (+2/0) at 1.18 eV (1.19 eV); (0/−2) at 1.94 eV (1.94 eV). VASP's values are in brackets. The gap, the step from the supercell's k-point to the true valence-band top and the permittivity weren't repeated. Our DFT code's orbitals weren't examined, so VASP's runs decide which states count."], "run_times": {"this_calculation": ["Our DFT code, HSE06 single point, 6 runs (1 k-point): from 87 s (47 atoms, charged cell) to 3.7 min (47 atoms, spin-polarised, charged cell) on 16 vCPUs, summing to 13 min.", "pydefect, finite-size charge corrections, 4 runs: 3 s each on 4 vCPUs (AMD EPYC), summing to 12 s.", "Our DFT code, r²SCAN+rVV10 single point with band energies (8 atoms, 5×5×5 k-mesh, bands at 26 k-points): 10 s on 4 vCPUs (AMD EPYC).", "Together these used 3.5 vCPU-hours."]}}], "notes_on_the_results": {"notes": ["VASP then ran HSE06 on five of the defect's structures and on the perfect cell, with the atoms held. Those are the states that were stable in r²SCAN or might become so, and the hybrid hasn't tested any other charge. The valence-band top is the perfect cell's highest level, moved by r²SCAN's step from its k-point to the true top, and the gap of 2.0 eV is HSE06's by our DFT code. These values leave out spin–orbit coupling, which narrows the ground state's gap by 0.26 eV.", "As the Fermi level rises through the gap, the defect's charge goes from +2 to 0, then −2. (+2/0) lies 1.19 eV above the valence-band top and 0.80 eV below the conduction-band bottom. It takes more than one electron at once (negative U), and there the charge +1 lies 0.51 eV higher. (0/−2) lies 1.94 eV above the valence-band top and 0.06 eV below the conduction-band bottom. It takes more than one electron at once, but there the charge −1 lies 0.08 eV higher, so near that a negative U isn't shown.", "Counting from the valence-band top, the study from r²SCAN+rVV10's energies, in the same gap, has (+2/0) at 0.97 eV; (0/−2) at 1.77 eV.", "At a charge of +2, its nearest Mg (at first 2.78 Å away) moves about 0.7 Å outwards, and its 3 nearest Cd (at first 2.82 Å away) move about 0.7 Å outwards. At a charge of 0, its nearest Mg (at first 2.78 Å away) moves about 0.2 Å outwards, and its 3 nearest Cd (at first 2.82 Å away) move by up to 0.6 Å outwards and 0.8 Å inwards. At a charge of −2, one Cd atom nearby moves 1.3 Å towards the site, and then has 1 Mg at 2.83 Å and 2 Te at 3.03 to 3.08 Å, while 2 other Cd atoms move 0.9 to 1.0 Å towards the site.", "That near the conduction-band bottom, and at so high a charge, (0/−2) may not lie in the gap at all, given the error of the correction for the cell's size."]}, "run_times": {"this_property": ["Our DFT code, r²SCAN single point, 2 runs (8 atoms): 6 s (32 k-points) and 10 s (128 k-points) on 4 vCPUs (AMD EPYC).", "Our DFT code, r²SCAN single point with band energies, 3 runs (8 atoms): from 8 s (32 k-points, bands at 8 k-points) to 9 s (32 k-points, bands at 19 k-points) on 4 vCPUs (AMD EPYC), summing to 25 s.", "Our DFT code, HSE06 single point with band energies (8 atoms, 32 k-points, bands at 1 k-point): 18 s on 16 vCPUs (AMD EPYC).", "Our DFT code, r²SCAN DFPT Γ-point phonons, permittivity and Born charges with their ground state (8 atoms, 54 k-points, 54-point k-mesh for the density and further k-points of its own for the field's response): 40 s on 16 vCPUs (AMD EPYC).", "pydefect, finite-size charge corrections, 27 runs: 2 to 3 s each on 4 vCPUs, summing to 57 s.", "Its runs, timed or not, include those on the perfect crystal, and the semilocal search for the defect's structures."]}}